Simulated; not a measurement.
{"formula": "LiBa5Nb4O15", "space_group": "R-3m", "property": "plasma frequency and Fermi velocity", "method": {"name": "r²SCAN", "program": "The DFT code and BoltzTraP2 26.3.1", "known_error": "In our tests on 28 metals, its plasma frequencies missed the measured ones by 13% in the median and were mostly too high, most of all in the magnets Fe and FeSn, at 1.7 and 2.6 times the measured."}, "notes": ["BoltzTraP2 interpolated the bands from 564 irreducible k-points. The sums over the Fermi surface are at 300 K, without spin–orbit coupling. The plasma frequency is Drude's, unscreened. All electrons are taken to have one mean free path λ, which isn't calculated. Correlations that make electrons heavier are left out.", "These are the figures of the magnetic order that is given, and can change much with that order.", "The remaining notes are on the crystal's structure and ground state.", "Without a U, r²SCAN can turn an insulating oxide or halide with moments into a metal.", "r²SCAN can give a metal moments that are too large, or that the real one lacks, and can choose the wrong order."], "caution": "The crystal's structure or ground state is in some doubt; see the notes after the results.", "structure": {"cell": {"a": 5.805, "c": 35.759}, "sites": [["Li", "3a", 0, 0, 0], ["Ba", "3b", 0, 0, 0.5], ["Ba", "6c", 0, 0, 0.0967], ["Ba", "6c", 0, 0, 0.3022], ["Nb", "6c", 0, 0, 0.1997], ["Nb", "6c", 0, 0, 0.3978], ["O", "9d", 0.5, 0, 0.5], ["O", "18h", 0.1595, 0.8405, 0.6298], ["O", "18h", 0.165, 0.835, 0.2311]], "relaxed_in": "r²SCAN", "starting_structure": "a measured one from the Crystallography Open Database"}, "values": {"plasma_frequency_eV": 1.46, "rms_fermi_velocity_1e5_m_per_s": 3.37, "resistivity_times_mean_free_path_1e-16_ohm_m2": 80.8, "lowest_plasma_frequency_eV": 0.31, "highest_plasma_frequency_eV": 1.77, "resistivity_times_mean_free_path_along_best_axis_1e-16_ohm_m2": 55.1, "resistivity_times_mean_free_path_along_worst_axis_1e-16_ohm_m2": null, "spin_polarisation_of_current_percent": 97}, "ground_state": {"method": "r²SCAN", "program": "dft", "energy_above_hull_meV_per_atom": 2, "magnetic_order": "ferromagnetic", "kind_of_order_is_decided_in_this_method": false}, "notes_on_the_results": {"notes": ["The plasma frequency is 1.77 eV in the ab plane and 0.31 along c, with a root mean square of 1.46.", "The resistivity times λ is 55.1 × 10⁻¹⁶ Ω m² in the ab plane and 1200 along c, with a harmonic mean of 80.8. A product of over 999 isn't given as a value, since it is only rough, and the k-mesh's noise can make it far too low.", "The mean plasma frequency is 1.45 eV for the majority spin and 0.19 eV for the minority spin, which add in squares. In these sums the two spins have 0.09 and 0.01 states per eV and atom, with root-mean-square velocities of 3.57 and 1.24 × 10⁵ m/s. With one relaxation time, the current's spin polarisation is 97%, in favour of the majority spin.", "The remaining notes are on the crystal's structure and ground state.", "The magnetic order is undecided, since the lowest states are too close to rank with confidence.", "The Nb ions lie on a symmetry axis and, by a rough count from the net moment, may have their d level partly filled, and no run started from a Jahn–Teller distortion that alternates from ion to ion. So r²SCAN could have missed a gap that needs such a distortion, or an order of the orbitals or charges.", "The ground state's Fermi level lies about 0.4 eV above a gap of about 2.7 eV, with 1 electron between them for every 25 atoms. A functional without exact exchange, or a high symmetry, can spread out a carrier that the real crystal traps."]}, "run_times": {"this_property": ["r²SCAN single point with band energies, 7 runs (25 atoms, 338 k-points, spin-polarised): from 36 s (bands at 35 k-points) to 1.9 min (bands at 564 k-points) on 16 vCPUs (AMD EPYC), summing to 8.3 min.", "BoltzTraP2, band interpolation and Boltzmann transport, 4 runs (25 atoms, 6 bands): from 3 s (35 irreducible k-points) to 5 s (564 irreducible k-points) on 4 vCPUs (AMD EPYC), summing to 15 s.", "Together these used 2.2 vCPU-hours."]}}